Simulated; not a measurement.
{"property": "formation energy and charge levels of a defect in a 2D semiconductor or insulator", "host": "monolayer h-BN (honeycomb)", "formula": "BN", "defect": "Ge on a site of B beside a vacancy on a site of N", "symbol": "Ge_B–v_N", "series": ["Atoms on a site of B, beside a vacancy on a site of N, in monolayer h-BN, with what is put in changing", "Monolayers with Ge on the site of a cation beside a vacancy on the site of an anion, with the host changing"], "method": "Plane-wave PAW DFT in our DFT code, on a free-standing monolayer that repeats only in its plane, with no symmetry and no vibrations. r²SCAN+rVV10 made 79 rough relaxations in a cell of 50 sites at one k-point, from different sites, remade bonds, random moves and net spins, and from the lowest neutral shapes among 120 relaxations in the learned potential PET-MAD and in another. r²SCAN+rVV10 relaxed the lowest few at each charge in the main cell of 162 sites at Γ, and HSE06, which has no dispersion here, relaxed the lowest few of those, and each charge's shape at the next. r²SCAN+rVV10 also tried HSE06's lowest. rev-vdW-DF2 relaxed only r²SCAN+rVV10's lowest, or failing that HSE06's. Each of these three functionals has its own lattice, which is held. Forces were brought under 0.025 eV/Å. The charges from −2 to +2 were tried. The screened hybrid is a single point on HSE06's structure. It is r²SCAN with a share of exact exchange that follows the sheet's calculated screening, from 18% at short range to 100% at long range. Spin–orbit coupling is only in the values that name it, which are single points with any moment along the normal. Each listed charge's lowest state in the main cell was tested by our DFT code's search for lower electronic states. A charged cell is corrected to a lone defect by our own form of the dielectric-slab correction (after Komsa and others, Phys. Rev. X 4, 031044), with r²SCAN+rVV10's static polarisabilities and the far atoms' potentials.", "lab_check_and_known_error": "This kind missed its lab check for levels, sites and ionisation energies, and passed it for the type of doping. The levels were measured by tunnelling in Mo and W dichalcogenides on substrates, while these sheets are free, and are themselves uncertain by 0.1 to 0.35 eV. With spin–orbit shifts added, HSE06's one-electron levels missed 21 measured depths by 0.30 eV on average (14% of the gap, against a mark of 10%), mostly by being shallower, and ordered 87% of clearly different pairs rightly. Its charge transition levels missed 12 by 0.29 eV (15%), the screened hybrid's by 0.27 (14%), and both ordered only 55% rightly. HSE06 had the measured type of doping in 24 of 26 cases, and the site, shape or spin in 10 of 14, some of them measured on thicker crystals, and two hosts' ionisation energies missed by 3% on average. Before doubtful measurements were set aside those were 25 of 29, 10 of 15 and, for three hosts, 6%. No formation energy was checked against a measurement. In r²SCAN+rVV10, and mostly in Mo and W dichalcogenides, a cell about twice as large moved formation energies and levels by 0.02 eV on average (under 1% of the mean energy or gap), though a shallow carrier's can move by 0.2. In that functional VASP repeated 49 formation energies to 0.02 eV on average (0.7% of their mean size), and 99 levels to under 0.01 eV (0.3% of the gap). In 59 cases from across this kind, a search with three times the starts found an HSE06 state that was over 0.1 eV lower (4% of a typical gap) at 10 of 195 charges, by up to 0.85 eV, though at none in a Mo or W dichalcogenide.", "definitions": "A defect counts as named while its guests stay near their sites and no other atom leaves its own by most of a bond. Other defects of the same atoms, such as swaps, weren't searched in full. Charge transition levels are thermodynamic, between the lowest shapes and spins found at each charge, and include the weakly screened energy of charging a sheet in vacuum. Of the band gaps, only the screened hybrid's and G₀W₀'s have that energy too, so a level just beyond another method's edge (a negative depth) can be inside a free sheet's gap. The screened hybrid's depths can be a few tenths of an eV too large, as its gap is mostly wider than G₀W₀'s and lacks spin–orbit coupling. A substrate or a dielectric would narrow the gap, and make donors and acceptors shallower. A carrier spreads over the cell if its mean weight on the outer half of the atoms is over 60% of that on all. A charge that is only such a carrier isn't counted, and a method that doesn't hold a charge has no value for its levels. A defect that is positive at mid-gap acts as a donor, and one that is negative as an acceptor, while a neutral one may still be a deep trap. There two charges are given where a level lies within 0.1 eV, and a neutral defect's spread carrier counts as given up. The screening length is 2π times the in-plane polarisability. One-electron levels are Kohn–Sham eigenvalues above that method's valence band, aligned by the far atoms with no charge correction. They're among the ten bands on either side of the last filled one, less those that spread over the cell. Without spin or spin–orbit coupling each holds two electrons. HSE06's solid reservoirs have r²SCAN+rVV10's cells, which are scaled to its own minimum unless they hold layers, chains or molecules. In a limit that is rich in one of the host's elements, the monolayer sets the other's, and no further compound is considered. A method in which the monolayer is unstable against its elements has no such limits. Heights count from the bent sheet, and nearest atoms are in Å from the defect's middle, with z along the normal. Moments are Hirshfeld's. A small v is a vacancy.", "notes": ["The bottom of this sheet's conduction band is a weakly bound state near the vacuum level, so depths from it are less sure.", "Ge_B–v_N(-1) bends or strains the whole cell, so its energy depends on the cell's size.", "At the charge -2, HSE06 didn't hold a further electron at the defect.", "In the screened hybrid the charge +2 is stable over less than 0.15 eV, which is within the method's error."], "host_values": {"lattice_constants_Å": {"HSE06": [2.495], "r²SCAN+rVV10": [2.499], "rev-vdW-DF2": [2.509]}, "bonds_in_HSE06_Å": {"B–N": [1.44]}, "band_gap_eV": {"HSE06": 5.67, "screened hybrid": 7.72, "r²SCAN+rVV10": 5.21, "rev-vdW-DF2": 4.36, "r²SCAN+rVV10 with spin–orbit coupling": 5.21, "G₀W₀ from r²SCAN, on HSE06's structure": 7.34}, "valence_band_from_the_vacuum_eV": {"HSE06": -6.57, "screened hybrid": -7.85, "r²SCAN+rVV10": -6.04, "rev-vdW-DF2": -5.97, "r²SCAN+rVV10 with spin–orbit coupling": -6.04}, "static_screening_length_in_r²SCAN+rVV10_Å": 8.6, "formation_energy_eV_per_formula_unit": {"HSE06": -2.67, "r²SCAN+rVV10": -2.69, "rev-vdW-DF2": -2.55}}, "formation_energy_when_neutral_eV": {"from diamond-structure Ge, α-B and N₂ gas": {"HSE06": 8.42, "r²SCAN+rVV10": 8.42, "rev-vdW-DF2": 7.97}, "on the two limits": "They are lower bounds, since a guest's own compounds with the host's elements may form first, which can raise them by several eV.", "B-rich, with Ge from diamond-structure Ge": {"HSE06": 5.75, "r²SCAN+rVV10": 5.73, "rev-vdW-DF2": 5.42}, "N-rich, with Ge from diamond-structure Ge": {"HSE06": 5.75, "r²SCAN+rVV10": 5.73, "rev-vdW-DF2": 5.42}}, "energy_to_part_it_into_its_two_neutral_defects_eV": {"HSE06": 4.45, "r²SCAN+rVV10": 4.29, "rev-vdW-DF2": 4.43}, "charge_with_the_Fermi_level_at_mid_gap": {"HSE06": "0", "screened hybrid": "0", "r²SCAN+rVV10": "0", "rev-vdW-DF2": "0"}, "charges_stable_within_the_gap": {"HSE06": [1, 0, -1], "screened hybrid": [2, 1, 0, -1]}, "charge_transition_levels": [{"transition": "(+2/+1)", "from_the_vacuum_eV": {"HSE06": -7.67, "screened hybrid": -7.79, "r²SCAN+rVV10": -7.61, "rev-vdW-DF2": -7.63, "r²SCAN+rVV10 with spin–orbit coupling": -7.61}, "above_the_valence_band_eV": {"HSE06": -1.1, "screened hybrid": 0.06, "r²SCAN+rVV10": -1.57, "rev-vdW-DF2": -1.65, "r²SCAN+rVV10 with spin–orbit coupling": -1.57}, "below_the_conduction_band_eV": {"HSE06": 6.77, "screened hybrid": 7.66, "r²SCAN+rVV10": 6.77, "rev-vdW-DF2": 6.02, "r²SCAN+rVV10 with spin–orbit coupling": 6.77}}, {"transition": "(+1/0)", "from_the_vacuum_eV": {"HSE06": -5.76, "screened hybrid": -5.71, "r²SCAN+rVV10": -5.69, "rev-vdW-DF2": -6.01, "r²SCAN+rVV10 with spin–orbit coupling": -5.69}, "above_the_valence_band_eV": {"HSE06": 0.81, "screened hybrid": 2.14, "r²SCAN+rVV10": 0.35, "rev-vdW-DF2": -0.04, "r²SCAN+rVV10 with spin–orbit coupling": 0.35}, "below_the_conduction_band_eV": {"HSE06": 4.86, "screened hybrid": 5.58, "r²SCAN+rVV10": 4.85, "rev-vdW-DF2": 4.4, "r²SCAN+rVV10 with spin–orbit coupling": 4.85}}, {"transition": "(0/-1)", "from_the_vacuum_eV": {"HSE06": -1.73, "screened hybrid": -1.76, "r²SCAN+rVV10": -1.79, "rev-vdW-DF2": -2.02, "r²SCAN+rVV10 with spin–orbit coupling": -1.79}, "above_the_valence_band_eV": {"HSE06": 4.84, "screened hybrid": 6.09, "r²SCAN+rVV10": 4.25, "rev-vdW-DF2": 3.95, "r²SCAN+rVV10 with spin–orbit coupling": 4.25}, "below_the_conduction_band_eV": {"HSE06": 0.83, "screened hybrid": 1.63, "r²SCAN+rVV10": 0.96, "rev-vdW-DF2": 0.41, "r²SCAN+rVV10 with spin–orbit coupling": 0.96}}], "agreement_of_the_methods": "HSE06, r²SCAN+rVV10 and rev-vdW-DF2 agree on the sign of the formation energy from the elements, and span 0.45 eV, or 5% of the largest. HSE06, screened hybrid, r²SCAN+rVV10 and rev-vdW-DF2 agree on its charge at mid-gap. From the vacuum, the 4 functionals' (+2/+1) levels span 0.18 eV, or 3% of HSE06's gap. From the vacuum, the 4 functionals' (+1/0) levels span 0.32 eV, or 6% of HSE06's gap. From the vacuum, the 4 functionals' (0/-1) levels span 0.29 eV, or 5% of HSE06's gap.", "states": [{"charge": 2, "method": "HSE06", "net_spin_μB": 0, "structure": "One Ge lies 0.36 Å sideways from a site of B, with 2 N at 1.75 Å and 2 B at 2.39 Å. A site of N is empty, and around it B–B is 2.93 Å, against 2.50 Å in the perfect sheet. The two sites are 1.44 Å apart.", "Bader_charges_e": ["Ge +1.27"], "one_electron_levels_in_the_gap_eV": {"HSE06": ["1.62: empty, 43% on Ge, 32% on B, 25% on N", "1.82: empty, 65% on B, 23% on N, 12% on Ge", "3.83: empty, 42% on B, 31% on Ge, 27% on N", "4.47: empty, 61% on B, 25% on N, 14% on Ge", "4.69: empty, 72% on B, 26% on N", "5.18: empty, 47% on B, 43% on N, 10% on Ge", "5.27 (×2): empty, 72% on B, 27% on N", "5.42: empty, 74% on B, 25% on N", "5.63: empty, 65% on B, 31% on N"], "r²SCAN+rVV10 with spin–orbit coupling": ["0.87 (×2): empty", "1.05 (×2): empty", "3.12 (×2): empty", "3.76 (×2): empty", "3.95 (×2): empty", "4.54 (×4): empty", "4.69 (×2): empty", "4.78 (×2): empty", "4.92 (×2): empty"]}, "charge_correction_eV": 3.56, "nearest_atoms": ["Ge 0.00 -0.54 -0.04", "N 1.37 -1.63 -0.04", "N -1.37 -1.63 -0.04", "B -1.47 1.35 -0.03", "B 1.47 1.35 -0.03", "N -1.25 2.69 -0.03", "N 1.25 2.69 -0.03", "B 1.27 -3.09 -0.03", "B -1.27 -3.09 -0.03", "N -2.56 0.52 -0.03", "N 2.56 0.52 -0.03", "B 2.62 -0.93 -0.03", "B -2.62 -0.93 -0.03", "N 0.00 -3.76 -0.03", "B 0.00 3.44 -0.03"]}, {"charge": 1, "method": "HSE06", "net_spin_μB": 1, "structure": "One Ge lies 0.49 Å sideways from a site of B, with 2 N at 1.80 Å and 2 B at 2.21 Å. A site of N is empty, and around it B–B is 2.87 Å, against 2.50 Å in the perfect sheet. The two sites are 1.44 Å apart. The sheet bends by 0.3 Å across the cell.", "largest_moments_μB": ["Ge 0.28", "B 0.20", "B 0.20"], "Bader_charges_e": ["Ge +1.23"], "one_electron_levels_in_the_gap_eV": {"HSE06": ["0.29: up, filled, 46% on B, 35% on N, 19% on Ge", "3.22: up, empty, 47% on B, 30% on Ge, 23% on N", "4.86: up, empty, 69% on B, 26% on N, 5% on Ge", "5.23: up, empty, 36% on B, 34% on N, 30% on Ge", "5.30: up, empty, 62% on B, 24% on N, 14% on Ge", "2.08: down, empty, 49% on B, 29% on Ge, 22% on N", "3.51: down, empty, 52% on B, 25% on Ge, 23% on N", "5.20: down, empty, 64% on B, 29% on N, 7% on Ge", "5.49: down, empty, 64% on B, 25% on N, 11% on Ge", "5.61: down, empty, 47% on B, 36% on N, 17% on Ge"], "r²SCAN+rVV10 with spin–orbit coupling": ["0.19: filled", "1.42: empty", "2.42: empty", "2.70: empty", "4.09: empty", "4.41: empty", "4.53 (×2): empty", "4.75: empty", "4.91: empty", "5.05 (×2): empty", "5.08 (×2): empty", "5.13 (×2): empty"]}, "charge_correction_eV": 0.89, "nearest_atoms": ["Ge 0.00 -0.48 0.01", "N -1.35 -1.64 -0.20", "N 1.35 -1.65 0.20", "B 1.40 1.20 -0.29", "B -1.40 1.20 0.33", "N 1.25 2.59 -0.19", "N -1.25 2.59 0.23", "B -1.26 -3.10 -0.13", "B 1.26 -3.10 0.11", "N 2.58 0.47 -0.12", "N -2.58 0.46 0.15", "B 2.60 -0.98 0.06", "B -2.60 -0.98 -0.04", "N 0.00 -3.79 -0.01", "B 0.00 3.32 0.02"], "next_states_found": [{"higher_by_eV": {"HSE06": 0.09}, "net_spin_μB": 1, "structure": "One Ge lies 0.74 Å along the normal and 0.34 Å sideways from a site of B, with 2 N at 1.81 Å and 2 B at 2.44 Å. A site of N is empty, and around it B–B is 2.65 Å, against 2.50 Å in the perfect sheet. The two sites are 1.44 Å apart. The sheet bends by 0.5 Å across the cell."}]}, {"charge": 0, "method": "HSE06", "net_spin_μB": 0, "structure": "One Ge lies 1.17 Å along the normal and 0.25 Å sideways from a site of B, with 2 N at 1.88 Å. A site of N is empty, and around it B–B is 2.23 Å, against 2.50 Å in the perfect sheet. The two sites are 1.44 Å apart. The sheet bends by 0.5 Å across the cell.", "Bader_charges_e": ["Ge +1.08"], "one_electron_levels_in_the_gap_eV": {"HSE06": ["0.80: filled, 39% on Ge, 32% on N, 29% on B", "4.47: empty, 54% on B, 25% on Ge, 21% on N"], "r²SCAN+rVV10 with spin–orbit coupling": ["0.10 (×2): filled", "0.70 (×2): filled", "3.73 (×2): empty", "4.79 (×2): empty"]}, "nearest_atoms": ["Ge 0.00 -0.31 1.54", "B 1.11 1.62 0.15", "B -1.11 1.62 0.16", "N 1.34 -1.31 0.67", "N -1.34 -1.31 0.68", "N 2.38 0.87 0.14", "N -2.38 0.87 0.15", "N -1.22 3.04 0.14", "N 1.22 3.04 0.13", "B 2.48 -0.59 0.30", "B -2.48 -0.59 0.30", "B 1.26 -2.72 0.49", "B -1.26 -2.73 0.49", "B 0.00 3.80 0.13", "N 0.00 -3.45 0.52"], "next_states_found": [{"higher_by_eV": {"HSE06": 0.17}, "net_spin_μB": 0, "structure": "One Ge lies 0.61 Å sideways from a site of B, with 2 N at 1.86 Å and 2 B at 2.08 Å. A site of N is empty, and around it B–B is 2.90 Å, against 2.50 Å in the perfect sheet. The two sites are 1.44 Å apart. The sheet bends by 0.6 Å across the cell."}]}, {"charge": -1, "method": "HSE06", "net_spin_μB": 1, "structure": "One Ge lies 1.32 Å along the normal and 0.26 Å sideways from a site of B, with 2 N at 1.92 Å. A site of N is empty, and around it B–B is 1.96 Å, against 2.50 Å in the perfect sheet. The two sites are 1.44 Å apart. The sheet bends by 0.6 Å across the cell.", "largest_moments_μB": ["Ge 0.32", "B 0.19", "B 0.19"], "Bader_charges_e": ["Ge +0.88"], "one_electron_levels_in_the_gap_eV": {"HSE06": ["0.12: up, filled, 84% on N, 15% on B", "0.15: up, filled, 80% on N, 11% on B, 9% on Ge", "0.74: up, filled, 82% on N, 16% on B", "1.08: up, filled, 39% on Ge, 36% on N, 25% on B", "3.96: up, filled, 49% on B, 30% on Ge, 22% on N", "0.07: down, filled, 84% on N, 14% on B", "0.14: down, filled, 84% on N, 16% on B", "0.21: down, filled, 81% on N, 11% on B, 8% on Ge", "0.78: down, filled, 82% on N, 16% on B", "1.38: down, filled, 44% on Ge, 29% on N, 26% on B", "5.26: down, empty, 54% on B, 26% on Ge, 20% on N"], "r²SCAN+rVV10 with spin–orbit coupling": ["0.01: filled", "0.08: filled", "0.16 (×3): filled", "0.22: filled", "0.81 (×2): filled", "1.00: filled", "1.21: filled", "3.58: filled", "4.56: empty"]}, "charge_correction_eV": 0.94, "nearest_atoms": ["Ge 0.00 -0.31 1.63", "B 0.98 1.59 0.03", "B -0.98 1.59 0.04", "N 1.33 -1.30 0.67", "N -1.33 -1.30 0.67", "N 2.33 0.86 0.00", "N -2.33 0.86 0.01", "B 2.45 -0.58 0.21", "B -2.45 -0.58 0.21", "N -1.20 3.04 0.16", "N 1.20 3.04 0.14", "B 1.26 -2.71 0.51", "B -1.26 -2.71 0.50", "B 0.00 3.80 0.18", "N 0.00 -3.45 0.56"], "next_states_found": [{"higher_by_eV": {"HSE06": 0.24}, "net_spin_μB": 1, "structure": "One Ge lies 0.97 Å along the normal and 0.58 Å sideways from a site of B, with 2 N at 2.00 Å and 2 B at 2.21 Å. A site of N is empty, and around it B–B is 2.58 Å, against 2.50 Å in the perfect sheet. The two sites are 1.44 Å apart. The sheet bends by 0.6 Å across the cell."}]}], "lowest_neutral_shapes_of_the_search": [{"method": "r²SCAN+rVV10, roughly, in the small cell", "above_the_lowest_eV": 0.0, "net_spin_μB": 0, "structure": "One Ge lies 1.13 Å along the normal and 0.27 Å sideways from a site of B, with 2 N at 1.89 Å. A site of N is empty, and around it B–B is 2.30 Å, against 2.50 Å in the perfect sheet. The two sites are 1.44 Å apart. The sheet bends by 0.3 Å across the cell."}, {"method": "r²SCAN+rVV10, roughly, in the small cell", "above_the_lowest_eV": 0.21, "net_spin_μB": 0, "structure": "One Ge lies 0.61 Å sideways from a site of B, with 2 N at 1.87 Å and 2 B at 2.08 Å. A site of N is empty, and around it B–B is 2.88 Å, against 2.50 Å in the perfect sheet. The two sites are 1.44 Å apart. The sheet bends by 0.4 Å across the cell."}], "run_times": ["r²SCAN+rVV10 single point in our DFT code (50 atoms): 9 s on 4 vCPUs (AMD EPYC).", "r²SCAN+rVV10 rough relaxations of the search, up to eight in turn, in our DFT code, 16 runs (49 atoms): 53 to 1,635 s each on 4 vCPUs (AMD EPYC, Intel Xeon).", "relaxations with a learned potential, and not DFT (49 atoms): 9 s on one shared H100.", "relaxations with the learned potential PET-MAD, and not DFT (49 atoms): 81 s on 16 vCPUs (AMD EPYC).", "r²SCAN+rVV10 single point in our DFT code, 6 runs (161 to 162 atoms): 28 to 99 s each on 16 vCPUs (AMD EPYC, Intel Xeon).", "r²SCAN+rVV10 relaxation in our DFT code, 10 runs (161 atoms): 96 to 1,390 s each on 16 vCPUs (AMD EPYC, Intel Xeon).", "HSE06 single point in our DFT code (162 atoms): 16 s on one H200.", "HSE06 relaxation in our DFT code, 12 runs (161 atoms): 12 to 33 s each on one H200.", "HSE06 relaxation in our DFT code, 2 runs (161 atoms): 14 to 31 s each on one H100.", "HSE06 search for a lower electronic state in our DFT code, 3 runs (161 atoms): 25 to 28 s each on one H200.", "r²SCAN+rVV10 search for a lower electronic state in our DFT code, 5 runs (161 atoms): 92 to 271 s each on 16 vCPUs (AMD EPYC, Intel Xeon).", "screened hybrid single point in our DFT code (162 atoms): 33 s on one H200.", "screened hybrid single point with a search for a lower electronic state in our DFT code, 4 runs (161 atoms): 30 to 76 s each on one H200.", "rev-vdW-DF2 single point in our DFT code (162 atoms): 27 s on 16 vCPUs (AMD EPYC).", "rev-vdW-DF2 relaxation with a search for a lower electronic state in our DFT code, 4 runs (161 atoms): 111 to 227 s each on 16 vCPUs (AMD EPYC, Intel Xeon).", "r²SCAN+rVV10 spin–orbit single point in our DFT code (162 atoms): 14 s on one H200.", "r²SCAN+rVV10 spin–orbit single point with a search for a lower electronic state in our DFT code, 4 runs (161 atoms): 9 to 20 s each on one H200.", "HSE06 search for a lower electronic state in our DFT code (161 atoms): 707 s on 32 vCPUs (Intel Xeon).", "HSE06 search for a lower electronic state in our DFT code (161 atoms): 30 s on one H100."]}